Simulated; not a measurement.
{"formula": "C14H15NOS", "space_group": "Pc", "property": "band gap under pressure", "method": {"name": "r²SCAN+rVV10, from cells of slightly less and more volume with the shape and atoms relaxed, at 0 K", "program": "dft", "known_error": "In our tests of r²SCAN on nine mostly stiff crystals without moments, the gap's dE/d ln V was on average 1.0 eV from the measured one and its dE/dP 7 meV per GPa, though a soft crystal's error per GPa can be many times that."}, "notes": ["Its molecules, chains or layers are only weakly bound to one another, so the modulus, and any slope per GPa, is rough.", "The remaining notes are on the crystal's structure and ground state.", "In a crystal of molecules, the gap in r²SCAN+rVV10 was typically 35 to 45% narrower than by G₀W₀ in our tests."], "caution": "Some of these results are doubtful; see the notes after them.", "structure": {"cell": {"a": 12.583, "b": 5.703, "c": 8.365, "beta": 90.42}, "sites": [["C", "2a", 0, 0.028, 0], ["C", "2a", 0.0378, 0.3488, 0.6521], ["C", "2a", 0.0693, 0.125, 0.6039], ["C", "2a", 0.103, 0.486, 0.7486], ["C", "2a", 0.1692, 0.0461, 0.6534], ["C", "2a", 0.2022, 0.4035, 0.7993], ["C", "2a", 0.2352, 0.182, 0.7496], ["C", "2a", 0.4813, 0.2572, 0.1112], ["C", "2a", 0.52, 0.0857, 0.0073], ["C", "2a", 0.5481, 0.4357, 0.1658], ["C", "2a", 0.6244, 0.095, 0.9563], ["C", "2a", 0.6528, 0.4434, 0.1144], ["C", "2a", 0.6918, 0.2744, 0.0092], ["C", "2a", 0.8915, 0.0855, 0.0704], ["H", "2a", 0.0426, 0.1904, 0.9746], ["H", "2a", 0.0766, 0.3423, 0.2872], ["H", "2a", 0.1968, 0.1241, 0.1142], ["H", "2a", 0.2333, 0.3228, 0.4475], ["H", "2a", 0.313, 0.1167, 0.7847], ["H", "2a", 0.3117, 0.4476, 0.9751], ["H", "2a", 0.356, 0.3373, 0.2462], ["H", "2a", 0.4671, 0.0531, 0.4674], ["H", "2a", 0.5183, 0.4311, 0.7468], ["H", "2a", 0.6539, 0.0366, 0.374], ["H", "2a", 0.7047, 0.4166, 0.6554], ["H", "2a", 0.8423, 0.0712, 0.5816], ["H", "2a", 0.8983, 0.1665, 0.1885], ["H", "2a", 0.9609, 0.4165, 0.6144], ["H", "2a", 0.9864, 0.0562, 0.3842], ["O", "2a", 0.3771, 0.2445, 0.1498], ["N", "2a", 0.2716, 0.4561, 0.3916], ["S", "2a", 0.8235, 0.2914, 0.9365]], "relaxed_in": "r²SCAN+rVV10", "starting_structure": "a measured one from the Crystallography Open Database"}, "values": {"gap_slope_with_pressure_meV_per_GPa": -83.6, "gap_slope_with_log_volume_eV": 0.92, "least_direct_gap_slope_with_log_volume_eV": 1.23, "hydrostatic_bulk_modulus_GPa": 11.1}, "ground_state": {"method": "r²SCAN+rVV10", "program": "dft", "energy_above_hull_meV_per_atom": 151, "band_gap_eV": 3.62, "magnetic_order": "none"}, "notes_on_the_results": {"notes": ["With 2% less and more volume (steps of 0.02 in ln V), and the shape and atoms relaxed, the pressure changes by +0.24 and −0.20 GPa, which is a bulk modulus of 11.1 GPa. Each 1% of volume changes a by 0.07%, b by 0.46% and c by 0.46%, and the angles too.", "The r²SCAN+rVV10 gap changes by −18 meV when squeezed and by +19 meV when stretched, so dE/d ln V is 0.92 eV and dE/dP is −83.6 meV per GPa.", "The least direct gap changes by −25 meV when squeezed and by +24 meV when stretched, so its dE/d ln V is 1.23 eV and its dE/dP is −111.0 meV per GPa.", "A slope of under 1 eV in the volume is within the method's error, so even its sign is unsure.", "The remaining notes are on the crystal's structure and ground state.", "Its volume ends 5% smaller than in the measured structure from which it began. The calculation leaves out thermal and zero-point expansion."]}, "run_times": {"this_property": ["r²SCAN+rVV10 relaxation in a fixed cell, 9 runs (64 atoms, 80 k-points): from 45 s (6 steps) to 3.7 min (9 steps) on 16 vCPUs, summing to 19 min.", "r²SCAN+rVV10 single point with band energies, 3 runs (64 atoms, 18 k-points, bands at 32 k-points): 31 to 37 s each on 16 vCPUs (Intel Xeon), summing to 1.7 min.", "Together these used 5.5 vCPU-hours."]}}